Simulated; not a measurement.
{"formula": "BaMo3Se3", "space_group": "P6_3/m", "property": "electric field gradients and quadrupole couplings", "method": {"name": "r²SCAN", "program": "dft", "known_error": "In our tests on 74 crystals, 83 quadrupole couplings of various elements lay typically 10% from the measured ones, and within 25% four times in five, though small ones can be far off."}, "notes": ["The gradients are for atoms at rest. Vzz is the tensor's principal value of largest size. A coupling is the size of eQVzz/h, for the isotope's tabulated quadrupole moment Q (Stone, IAEA, INDC(NDS)-0833, 2021)."], "caution": "Some of these results are doubtful; see the notes after them.", "values": {"sites": {"Ba": {"Vzz_1e21_V_per_m2": 2.4, "asymmetry": 0.0, "Vzz_axis": "along c", "isotope": "137Ba", "quadrupole_coupling_size_MHz": 13.7, "highest_NQR_line_MHz": 6.86}, "Mo": {"Vzz_1e21_V_per_m2": -6.81, "asymmetry": 0.9, "isotope": "95Mo", "quadrupole_coupling_size_MHz": 3.62, "highest_NQR_line_MHz": 0.973}, "Se": {"Vzz_1e21_V_per_m2": -8.38, "asymmetry": 0.52}}}, "structure": {"cell": {"a": 9.037, "c": 4.498}, "sites": [["Ba", "2c", "1/3", "2/3", 0.25], ["Mo", "6h", 0.0351, 0.183, 0.25], ["Se", "6h", 0.3724, 0.3009, 0.25]], "relaxed_in": "r²SCAN", "starting_structure": "a calculated one from the Materials Project"}, "ground_state": {"method": "r²SCAN", "program": "dft", "energy_above_hull_meV_per_atom": 61, "magnetic_order": "none"}, "notes_on_the_results": {"notes": ["At Mo and Se, a coarser mesh of k-points may change the gradient by up to a quarter, or by 0.04 × 10²¹ V/m² where it is small.", "Where the asymmetry is near 1, Vzz's sign and axis say little."]}, "run_times": {"this_property": ["r²SCAN single point with electric field gradients, 2 runs (14 atoms): 14 s (396 k-points) and 16 s (686 k-points) on 16 vCPUs (AMD EPYC)."]}}